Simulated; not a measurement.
{"reaction": "ZrF2(OH)2 → ZrF(OH)2 + F", "what": "Loss of F from difluorodihydroxozirconium as a radical, in the gas", "ligands": {"OH": "hydroxo"}, "about": "Each species is calculated as one uncharged molecule in vacuum, in its lowest form found, whatever its form in a real solid, liquid or vapour. Molecules are chosen to fill series, and some have never been made.", "series": ["Loss of F from MF2(OH)2 as a radical, in the gas", "Loss of X from Zr(OH)2X2 as a radical, in the gas", "Loss of F from ZrF2Z2 as a radical, in the gas", "Loss of F from ZrFₙ(OH)₄₋ₙ as a radical, in the gas"], "method": {"program": "The DFT code, in Gaussian basis sets, with all electrons and scalar relativity (X2C).", "structures": "Shapes, conformers and spins were searched with the learned potential OrbMol-v2. The lowest few of each spin were then relaxed in PBE0-D3(BJ), which also gave the harmonic vibrations. That used x2c-TZVPPall on C and H, and the energies' basis on other atoms.", "energies": "Single points on those structures, each with a search for lower electronic states, in x2c-TZVPPall (quadruple zeta from K on) with added diffuse functions, and with no counterpoise correction. Open shells are unrestricted, and so is a singlet where that lowers it. Each species has the spin that is lowest in ωB97M-V, which is the main method. ωB97M(2) is a double hybrid. Its second-order term can fail badly for a partly filled d shell, above all in the first row.", "CCSD(T)": "On restricted Hartree–Fock orbitals, in x2c-TZVPPall, plus MP2's change on going to x2c-QZVPPall with added diffuse functions. Hf to Hg instead have cc-pwCVTZ-PP and cc-pwCVQZ-PP, with core potentials. The valence is correlated, with any shells just under it, and the rest is frozen. It isn't extrapolated to a complete basis.", "thermal_terms": "An ideal gas at 1 bar, of rigid rotors with PBE0-D3(BJ)'s unscaled harmonic vibrations. The entropy of modes under about 100 cm⁻¹ is damped by Grimme's formula. Only one conformer counts, so entropies and free energies of floppy molecules are rough. All the methods share these terms, and the spin–orbit shift.", "charges_and_bond_orders": "Intrinsic charges and spin populations come from the DFT code's own form of intrinsic atomic orbitals, and bond orders are Wiberg–Mayer indices in similar orbitals.", "spin_orbit_coupling": "Its shift is that of self-consistent two-component PBE0, in a triple-zeta basis with spin–orbit core potentials on heavy atoms. A light degenerate radical has its first-order lowering instead, and a free F, Cl or Br atom has its hydride's shift plus that lowering (an atom's from the DFT code's built-in PBE atom)."}, "check_against_measurements": "This reaction counts as unchecked, as the check had too few cases like it. On 30 measured transition metals' bond enthalpies (nearly all to F, Cl or methyl, and none of them to Zr or Hf), ωB97M-V is off by a mean of 18 kJ/mol (4.8%), and passes the marks that were set beforehand.", "check_of_the_search": "Of 139 random reactions that were searched again, with 2.5 times the effort and other random starts, 0 of 263 species and 2 of 32 saddles came out over 4 kJ/mol lower. The largest fall in a barrier was 41 kJ/mol (13%). The reaction enthalpies moved by a mean of 0.1 kJ/mol (0.04%). That leaves out 1 whose repeat hadn't ended.", "products_less_reactants": {"enthalpy_at_298_K_kJ_per_mol": {"ωB97M-V": 649.9, "PBE0-D3(BJ)": 635.1, "r²SCAN-D4": 646.7, "ωB97M(2)": 645.0, "CCSD(T)": 646.4}, "agreement": "The 5 values agree on its sign. They span 15 kJ/mol, or 2% of ωB97M-V's.", "its_parts_kJ_per_mol": {"ωB97M-V electronic energy": 654.3, "spin–orbit shift": -1.7, "PBE0-D3(BJ) zero-point energy": -5.1, "heating to 298 K": 2.5}, "PBE0-D3(BJ)_entropy_at_298_K_J_per_mol_K": 133, "ωB97M-V_Gibbs_energy_at_1_bar_kJ_per_mol": {"298 K": 610, "500 K": 584, "700 K": 558}, "D3(BJ)_dispersion's_part_of_PBE0's_value_kJ_per_mol": 2.2}, "the_broken_bond_in_PBE0-D3(BJ)": {"ligand": "F", "distances_Å": {"Zr–F": 1.909}, "bond_order": 0.8, "relaxed_force_constant_N_per_m": 377, "ligand's_intrinsic_charge_e": -0.52, "ligand's_Bader_charge_e": -0.72, "electronic_energy_to_part_the_unrelaxed_fragments_kJ_per_mol": 662, "their_relaxation_afterwards_kJ_per_mol": {"the rest": -23, "the ligand": 0}}, "ceilings_on_the_rate": {"method": "A rough ceiling, as no path was searched: the equilibrium constant, times the rate at which the two products would rejoin if every collision of hard spheres 5 Å across did so, and at most kT/h. A barrier to rejoining, a change of spin or the need to line up makes the real rate lower, perhaps by powers of ten. It's the forward rate alone, in the high-pressure limit, so a small molecule at a reactor's pressure can be far slower, and a surface far faster. The rates aren't checked against measurements, and an error of 10 kJ/mol changes one 8-fold at 300 °C. The methods share their entropies, whose error can be tenfold too, and isn't in the spread.", "200 °C": {"log10_of_the_rate_per_s": {"ωB97M-V": -54.9, "PBE0-D3(BJ)": -53.2, "r²SCAN-D4": -54.5, "ωB97M(2)": -54.3, "CCSD(T)": -54.5}, "spread_across_methods_in_powers_of_ten": 1.6, "in_ωB97M-V": {"set_by": "the products' parting", "ΔH_kJ_per_mol": 650, "log10_of_the_prefactor_of_exp(−ΔH/RT)_per_s": 16.9}}, "300 °C": {"log10_of_the_rate_per_s": {"ωB97M-V": -42.4, "PBE0-D3(BJ)": -41.0, "r²SCAN-D4": -42.1, "ωB97M(2)": -41.9, "CCSD(T)": -42.1}, "spread_across_methods_in_powers_of_ten": 1.4, "in_ωB97M-V": {"set_by": "the products' parting", "ΔH_kJ_per_mol": 650, "log10_of_the_prefactor_of_exp(−ΔH/RT)_per_s": 16.8}}, "400 °C": {"log10_of_the_rate_per_s": {"ωB97M-V": -33.7, "PBE0-D3(BJ)": -32.5, "r²SCAN-D4": -33.4, "ωB97M(2)": -33.3, "CCSD(T)": -33.4}, "spread_across_methods_in_powers_of_ten": 1.1, "in_ωB97M-V": {"set_by": "the products' parting", "ΔH_kJ_per_mol": 650, "log10_of_the_prefactor_of_exp(−ΔH/RT)_per_s": 16.8}}}, "species": [{"species": "ZrF2(OH)2", "name": "difluorodihydroxozirconium", "formula": "H2F2O2Zr", "spin": "singlet", "starts_relaxed": {"by the learned potential": 32, "by DFT, until clearly higher": 3}, "in_PBE0-D3(BJ)": {"bonds_to_the_centre": [{"ligand": "F", "count": 2, "distances_Å": {"Zr–F": 1.909}, "bond_order": 0.8, "relaxed_force_constant_N_per_m": 377, "ligand's_intrinsic_charge_e": -0.52}, {"ligand": "OH", "count": 2, "distances_Å": {"Zr–O": 1.908}, "bond_order": 1.03, "relaxed_force_constant_N_per_m": 378, "ligand's_intrinsic_charge_e": -0.39}], "angles_degrees": {"F–Zr–F": [109], "F–Zr–O": [109], "O–Zr–O": [112]}, "centre's_charge_e": {"intrinsic": 1.82, "Bader": 2.74}, "dipole_moment_D": 3.35, "highest_filled_level_eV": -9.67, "orbital_gap_eV": 9.04, "zero_point_energy_kJ_per_mol": 74.4, "entropy_at_298_K_J_per_mol_K": 373, "strongest_harmonic_infrared_bands_[cm⁻¹,km/mol]": [[124, 171], [221, 245], [652, 338], [719, 257], [4017, 502]], "atoms_Å": "Zr 0.000 0.000 0.000; F 1.899 -0.083 -0.177; F -0.519 1.805 0.341; O -0.535 -1.088 1.473; H -0.883 -1.716 2.096; O -0.804 -0.583 -1.629; H -1.276 -0.986 -2.350"}}, {"species": "ZrF(OH)2", "name": "fluorodihydroxozirconium", "formula": "H2FO2Zr", "spin": "doublet", "⟨S²⟩_in_ωB97M-V": 0.751, "starts_relaxed": {"by the learned potential": 32, "by DFT, until clearly higher": 5}, "in_PBE0-D3(BJ)": {"bonds_to_the_centre": [{"ligand": "F", "count": 1, "distances_Å": {"Zr–F": 1.918}, "bond_order": 0.79, "relaxed_force_constant_N_per_m": 358, "ligand's_intrinsic_charge_e": -0.53}, {"ligand": "OH", "count": 2, "distances_Å": {"Zr–O": 1.915}, "bond_order": 1.03, "relaxed_force_constant_N_per_m": 388, "ligand's_intrinsic_charge_e": -0.4}], "angles_degrees": {"F–Zr–O": [119], "O–Zr–O": [122]}, "centre's_charge_e": {"intrinsic": 1.33, "Bader": 2.12}, "centre's_intrinsic_spin_population": 1.04, "dipole_moment_D": 2.78, "highest_filled_level_eV": -4.94, "orbital_gap_eV": 3.4, "zero_point_energy_kJ_per_mol": 69.3, "entropy_at_298_K_J_per_mol_K": 348, "strongest_harmonic_infrared_bands_[cm⁻¹,km/mol]": [[265, 168], [369, 167], [632, 104], [707, 346], [4012, 440]], "atoms_Å": "Zr 0.000 0.000 0.000; F -1.438 1.221 0.345; O 0.662 -1.088 1.431; H 1.069 -1.675 2.059; O 0.737 -0.100 -1.765; H 1.173 -0.225 -2.601"}}, {"species": "F", "name": "fluorine atom", "formula": "F", "smiles": "[F]", "spin": "doublet", "⟨S²⟩_in_ωB97M-V": 0.752}], "run_times": ["search over shapes, conformers and spins, with the learned potential OrbMol-v2, 2 runs (6 to 7 atoms): 29 to 30 s each on 4 vCPUs (AMD EPYC).", "PBE0-D3(BJ) relaxations and vibrations, in the DFT code, 3 runs (1 to 7 atoms): 4 to 617 s each on 4 vCPUs (AMD EPYC).", "single points in four functionals, with PBE0's charges and bond orders, in the DFT code, 3 runs (1 to 7 atoms): 3 to 86 s each on 4 vCPUs (AMD EPYC).", "PBE0 single points without and with spin–orbit coupling, in the DFT code, 3 runs (2 to 7 atoms): 3 to 47 s each on 4 vCPUs (AMD EPYC).", "CCSD(T) in a triple-zeta basis, and MP2 in a quadruple-zeta one, in the DFT code, 2 runs (6 to 7 atoms): 37 to 101 s each on 8 vCPUs (AMD EPYC).", "CCSD(T) in a triple-zeta basis, and MP2 in a quadruple-zeta one, in the DFT code (1 atoms): 4 s on 4 vCPUs (AMD EPYC).", "PBE0-D3(BJ) single points of the two unrelaxed fragments, in the DFT code (6 atoms): 12 s on 4 vCPUs (AMD EPYC)."]}